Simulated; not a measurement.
{"formula": "Nd2CuO4", "space_group": "I4/mmm", "property": "electric field gradients and quadrupole couplings", "method": {"name": "r²SCAN+U (U = 3 eV on Cu)", "program": "our DFT code", "known_error": "In our tests on 74 crystals, none a known magnet or with a U, 83 quadrupole couplings lay typically 10% from the measured ones, but small ones can be far off, and in four salts with nearly degenerate d orbitals Fe's Mössbauer splittings were mostly 1.6 to 3 times too large."}, "notes": ["The gradients are for atoms at rest. Vzz is the tensor's principal value of largest size. A coupling is the size of eQVzz/h, for the isotope's tabulated quadrupole moment Q (Stone, IAEA, INDC(NDS)-0833, 2021). A site's number counts its element's sites in the structure's order.", "The gradients are those of the magnetic state, whose order, uneven filling of the orbitals or slight distortion can give a site a gradient or an asymmetry that the structure's symmetry forbids. Where it makes a site's atoms differ, the largest is given. An NQR line leaves out the hyperfine field of that order, which would split it.", "Any hyperfine field from the 4f moments of Nd is left out.", "The remaining notes are on the crystal's structure and ground state.", "Nd is calculated as trivalent, with its 4f electrons held in the core, so their moment and levels are left out. Its PAW file is pslibrary's, regenerated with an added f projector that was set by agreement with VASP.", "In our tests on ten oxides and oxychlorides of divalent Cu, the gap in r²SCAN with a U missed measured ones by 0.4 eV on average, and was from 1.0 too narrow to 0.4 too wide.", "r²SCAN+U can choose the wrong magnetic order, or give one to a crystal that really has none."], "caution": "The crystal's structure or ground state is in some doubt; see the notes after the results.", "values": {"sites": {"Nd": {"Vzz_1e21_V_per_m2": null}, "Cu": {"Vzz_1e21_V_per_m2": -5.86, "asymmetry": 0.0, "Vzz_axis": "along c", "isotope": "63Cu", "quadrupole_coupling_size_MHz": 31.2, "highest_NQR_line_MHz": 15.6}, "O1": {"Vzz_1e21_V_per_m2": 11.7, "asymmetry": 0.24, "isotope": "17O", "quadrupole_coupling_size_MHz": 7.23, "highest_NQR_line_MHz": 2.14}, "O2": {"Vzz_1e21_V_per_m2": 1.03, "asymmetry": 0.0, "isotope": "17O", "quadrupole_coupling_size_MHz": 0.641, "highest_NQR_line_MHz": 0.192}}}, "structure": {"cell": {"a": 3.957, "c": 12.244}, "sites": [["Nd", "4e", 0, 0, 0.351], ["Cu", "2a", 0, 0, 0], ["O", "4c", 0, 0.5, 0], ["O", "4d", 0, 0.5, 0.25]], "relaxed_in": "r²SCAN+U (U = 3 eV on Cu)", "starting_structure": "a measured one from the Crystallography Open Database"}, "ground_state": {"method": "r²SCAN+U", "program": "our DFT code", "energy_above_hull_meV_per_atom": 0, "magnetic_order_without_4f_moments": "antiferromagnetic"}, "notes_on_the_results": {"notes": ["In 10²¹ V/m², Vzz comes out as +0.83 (asymmetry 0.00) at Nd. That isn't given as a value, since the 4f electrons are frozen as a round shell, which leaves out their own gradient.", "By Löwdin's projections, Cu's d orbitals hold 9.35 electrons, and dxy + dx²−y² − (dxz + dyz)/2 − dz² is −0.52, with z along the axis of Vzz. These counts move charge from anions to cations, so they compare only between sites with like neighbours, and to about 0.03 electron. A positive imbalance makes Vzz more positive, but uneven p orbitals, which aren't counted, often outweigh it.", "The remaining notes are on the crystal's structure and ground state.", "Learned potentials relaxed some other structures of this formula and put them higher, and DFT didn't calculate them, so one may still be lower.", "The electrons with a U may settle in several states, and this is the lowest that a search found in this cell."]}, "run_times": {"this_property": ["Our DFT code, r²SCAN+U single point with electric field gradients (14 atoms, 200 k-points, spin-polarised): 20 s on 16 vCPUs (AMD EPYC).", "Our DFT code, r²SCAN+U single point (14 atoms, 200 k-points, spin-polarised): 24 s on 16 vCPUs (AMD EPYC).", "Together these used 12 vCPU-minutes."]}}